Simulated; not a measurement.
{"formula": "CsPbBr3", "space_group": "Pnma", "property": "the elastic constants, and the bulk, shear and Young's moduli, in HSE06", "method": {"name": "small strains in HSE06, starting from the crystal as relaxed in HSE06", "program": "dft", "run_in": "HSE06", "as_run": ["The DFT code strained the relaxed crystal in HSE06. Its stresses are corrected for a coarse k-mesh by runs of r²SCAN."], "in_general": "The crystal is relaxed in HSE06, with D3 dispersion if its ground state is in HSE06+D3 or has layers, chains or molecules, and strained slightly along each independent direction, in its magnetic order. Each cell's atoms are relaxed on a coarse k-mesh, and r²SCAN's change of stress on a fine one corrects for that, except in magnetic, correlated or nearly gapless insulators. The moduli are Hill's means at 0 K. The DFT code relaxes the crystal and each strained cell's atoms, and gives the stresses. Our own scripts combine them and fit the constants."}, "notes": ["The DFT code strained the relaxed crystal in HSE06. Its stresses are corrected for a coarse k-mesh by runs of r²SCAN."], "values": {"bulk_modulus_in_HSE06_in_GPa": 18, "shear_modulus_in_HSE06_in_GPa": 7, "Young's_modulus_in_HSE06_in_GPa": 19}, "structure": {"cell": {"a": 8.482, "b": 11.825, "c": 8.214}, "sites": [["Cs", "4c", 0.0572, 0.25, 0.4836], ["Pb", "4a", 0, 0, 0], ["Br", "4c", 0.4854, 0.25, 0.5734], ["Br", "8d", 0.2066, 0.5378, 0.704]], "relaxed_in": "HSE06", "starting_structure": "a measured one from the Crystallography Open Database"}, "notes_on_the_results": {"notes": ["Elastic constants in GPa (atoms relaxed under strains of about 1%, x along a and y in the plane of a and b): C₁₁ = 28.2, C₁₂ = 10.6, C₁₃ = 16.8, C₂₂ = 34.0, C₂₃ = 12.2, C₃₃ = 21.8, C₄₄ = 5.4, C₅₅ = 11.4, C₆₆ = 6.5.", "A polycrystal, by Hill's mean: bulk modulus 18.0 GPa, shear modulus 7.0 GPa, Young's modulus 18.6 GPa, Poisson's ratio 0.33.", "Held at the hybrid's lattice and not its own, and with its atoms relaxed, r²SCAN gives a bulk modulus of 18.0 GPa and a shear modulus of 7.0 GPa."]}, "run_times": {"this_calculation": ["r²SCAN relaxation in a fixed cell for the elastic constants, 7 runs (20 atoms, 24 k-points): from 35 s (5 steps) to 1.8 min (6 steps) on 16 vCPUs, summing to 7.0 min.", "HSE06 relaxation in a fixed cell for the elastic constants, 6 runs (20 atoms, 4 k-points): from 5.4 min (5 steps) to 9.3 min (6 steps) on 16 vCPUs (AMD EPYC), summing to 41 min.", "r²SCAN single point for the elastic constants, 12 runs (20 atoms): from 8 s (4 k-points) to 20 s (24 k-points) on 4 vCPUs (AMD EPYC), summing to 2.8 min.", "Together these used 13 vCPU-hours."]}}